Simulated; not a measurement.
{"material": "Ni2HfAl", "structure_type": "Heusler", "space_group": "Fm-3m (225)", "method": "Plane-wave PAW DFT, on a perfect, fully ordered crystal. r²SCAN, PBEsol and RPBE each relaxed it at 0 K within its space group, and searched its primitive cell for a lower electronic or magnetic state. Each keeps its own lattice. The main method is r²SCAN, whose lattice and moments any further method takes, with no such search. Spin–orbit coupling is left out unless it's named. The linearised Boltzmann equation was solved with harmonic phonons and their couplings from density-functional perturbation theory. It leaves out thermal expansion, anharmonicity, defects, and scattering by other electrons or by spins. A mean resistivity is that of the mean conductivity. A mean free path is the Fermi surface's ρλ over the resistivity, unless it's weighted by the current.", "lab_check": "This method missed its lab check. At room temperature the main method differed from the measured phonon-limited resistivities of 10 compounds by a factor of 1.6 on average (7 too low). Studies of one compound can differ by 70%. It differed from 16 less certain values, most of which include defects' resistance, by a factor of 1.9 on average (15 too low).", "conventional_cell_by_method": {"r²SCAN": {"a_A": 6.0422}, "PBEsol": {"a_A": 6.0226}, "RPBE": {"a_A": 6.1457}}, "primitive_cell_in_r²SCAN": {"vectors_A": [[0.0, 3.0211, 3.0211], [3.0211, 0.0, 3.0211], [3.0211, 3.0211, 0.0]], "fractional_sites": [["Hf", 0.5, 0.5, 0.5], ["Al", 0.0, 0.0, 0.0], ["Ni", 0.75, 0.75, 0.75], ["Ni", 0.25, 0.25, 0.25]]}, "doubts": ["Some of these results are doubtful; see the notes after them."], "by_method": {"r²SCAN": {"resistivity_uohm_cm": {"295 K": 38.5, "373 K": 48.8, "673 K": 85.8}, "at_295_K": {"mean_free_path_nm": 2.46, "current_weighted_mean_free_path_nm": 2.92}, "on_the_0_K_Fermi_surface": {"electron_phonon_coupling": 0.724, "transport_coupling": 0.814, "log_mean_phonon_meV": 10.3, "squared_plasma_energy_eV2": 22.6}}, "PBEsol": {"resistivity_uohm_cm": {"295 K": 35.7, "373 K": 45.3, "673 K": 80.2}, "at_295_K": {"mean_free_path_nm": 2.6, "current_weighted_mean_free_path_nm": 3.07}, "on_the_0_K_Fermi_surface": {"electron_phonon_coupling": 0.672, "transport_coupling": 0.739, "log_mean_phonon_meV": 10.3, "squared_plasma_energy_eV2": 22.5}}, "RPBE": {"resistivity_uohm_cm": {"295 K": 36.2, "373 K": 46.1, "673 K": 81.9}, "at_295_K": {"mean_free_path_nm": 2.67, "current_weighted_mean_free_path_nm": 3.08}, "on_the_0_K_Fermi_surface": {"electron_phonon_coupling": 0.641, "transport_coupling": 0.701, "log_mean_phonon_meV": 10.1, "squared_plasma_energy_eV2": 21.1}}, "r²SCAN with spin–orbit coupling": {"resistivity_uohm_cm": {"295 K": 39.1, "373 K": 49.4, "673 K": 87.1}, "at_295_K": {"mean_free_path_nm": 2.52, "current_weighted_mean_free_path_nm": 3.02}, "on_the_0_K_Fermi_surface": {"electron_phonon_coupling": 0.704, "transport_coupling": 0.781, "log_mean_phonon_meV": 10.4, "squared_plasma_energy_eV2": 21.4}}}, "mean_resistivity_at_295_K": {"range_across_methods_as_percent_of_their_mean": 9.2, "over_copper's_in_the_same_functional": {"r²SCAN": 23.2, "PBEsol": 22.0, "RPBE": 19.4, "r²SCAN with spin–orbit coupling": 23.6}}, "convergence_in_r²SCAN_at_295_K": {"meshes": {"electrons": [16, 16, 16], "phonons": [4, 4, 4], "scattering": [16, 16, 16]}, "compared_with": {"electrons": [24, 24, 24], "phonons": [6, 6, 6], "scattering": [24, 24, 24]}, "largest_change_of_the_resistivity_along_an_axis_percent": -0.3}, "notes_on_the_results": {"doubts": ["By 673 K its mean free path is as short as 1.1 nm, or a few atomic spacings, where the Boltzmann equation is unreliable."]}, "run_times": ["r²SCAN relaxation of the crystal, with a search for lower electronic states, in the DFT code (4 atoms): 31 s on 32 vCPUs (AMD EPYC).", "PBEsol relaxation of the crystal, with a search for lower electronic states, in the DFT code (4 atoms): 34 s on 32 vCPUs (AMD EPYC).", "RPBE relaxation of the crystal, with a search for lower electronic states, in the DFT code (4 atoms): 29 s on 32 vCPUs (AMD EPYC).", "r²SCAN phonons and phonon-limited resistivity, in the DFT code, 3 runs (4 atoms): 377 to 2,089 s each on 32 vCPUs (AMD EPYC, Intel Xeon).", "PBEsol phonons and phonon-limited resistivity, in the DFT code, 2 runs (4 atoms): 345 to 376 s each on 32 vCPUs (AMD EPYC).", "RPBE phonons and phonon-limited resistivity, in the DFT code, 2 runs (4 atoms): 306 to 322 s each on 32 vCPUs (AMD EPYC).", "r²SCAN with spin–orbit coupling phonons and phonon-limited resistivity, in the DFT code, 2 runs (4 atoms): 1,612 to 1,882 s each on 32 vCPUs (AMD EPYC)."]}